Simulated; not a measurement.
{"material": "amorphous In₇₀Ga₃₀ oxide", "nominal_atomic_percent": {"Ga": 12.0, "In": 28.0, "O": 60.0}, "how_its_cells_were_made": "The learned potential PET-MAD-S 1.6 cooled 6 melts of about 100 atoms (starting temperature 3200 to 3800 K) at 73 to 210 K/ps, with its pressure corrected to DFT's, to 45% of their starting temperature, and then to 300 K in a few ps. VASP, in r²SCAN+rVV10 without spin, then relaxed each glass's atoms and volume at 0 K. Springs kept the hot anions from pairing. So fast a quench leaves more disorder than a real glass has, and the composition may really crystallise or unmix.", "cell": "Number 5 of 6. One cell's values scatter about the glass's.", "atoms_in_the_cell": {"Ga": 12, "In": 28, "O": 60}, "structure": {"method": "A learned potential's quench, last relaxed in r²SCAN+rVV10 by our DFT code.", "cubic_cell_side_angstrom": 10.92, "positions_angstrom": {"Ga": [[2.27, 5.2, 6.0], [5.25, 0.77, 2.96], [8.71, 0.07, 10.53], [3.28, 9.23, 9.05], [6.54, 8.94, 1.62], [7.68, 2.13, 4.75], [3.26, 2.52, 1.47], [9.43, 5.55, 0.93], [6.22, 9.52, 8.73], [4.89, 7.15, 6.9], [4.6, 3.06, 9.74], [9.07, 7.41, 3.31]], "In": [[2.08, 1.47, 7.98], [6.26, 6.82, 4.08], [8.01, 3.51, 10.08], [7.19, 4.09, 2.34], [0.96, 0.3, 0.09], [4.4, 5.78, 1.4], [6.83, 9.79, 5.22], [8.1, 7.23, 6.87], [6.36, 6.22, 10.04], [6.89, 4.11, 6.94], [4.95, 1.22, 6.61], [3.48, 8.87, 2.08], [0.9, 3.62, 10.46], [10.39, 2.69, 2.36], [4.46, 3.52, 4.12], [9.3, 10.63, 2.67], [3.52, 9.65, 5.55], [1.08, 7.73, 0.27], [9.83, 1.97, 7.94], [0.28, 9.27, 8.24], [1.48, 5.3, 2.83], [2.8, 5.96, 9.17], [8.85, 8.14, 10.25], [1.47, 2.02, 4.95], [10.09, 10.34, 5.5], [1.03, 7.88, 4.5], [9.85, 4.89, 5.07], [10.34, 5.58, 8.34]], "O": [[4.09, 2.04, 8.28], [1.97, 9.58, 0.84], [10.71, 6.38, 3.68], [7.94, 10.24, 1.17], [8.22, 0.36, 4.44], [5.17, 0.05, 4.7], [3.67, 1.76, 3.14], [0.7, 1.77, 9.54], [0.85, 5.69, 9.87], [10.88, 0.86, 4.02], [5.16, 10.2, 1.94], [1.98, 10.52, 8.91], [2.99, 3.99, 9.94], [2.5, 9.21, 3.85], [1.9, 7.96, 9.27], [0.69, 2.5, 6.83], [2.45, 6.27, 4.5], [8.7, 3.47, 3.89], [8.27, 6.02, 2.28], [2.88, 0.69, 6.1], [3.74, 8.62, 7.34], [4.81, 9.62, 9.86], [0.54, 3.67, 3.91], [6.07, 4.68, 0.61], [6.2, 3.97, 8.96], [7.91, 9.76, 9.32], [1.49, 2.16, 1.17], [6.49, 2.15, 3.11], [7.0, 7.84, 0.24], [8.49, 9.08, 6.14], [10.35, 9.84, 10.26], [0.13, 4.59, 1.31], [8.28, 2.51, 6.52], [6.05, 10.5, 7.17], [8.76, 3.56, 1.08], [8.5, 5.73, 10.13], [2.93, 3.55, 5.47], [6.36, 7.58, 8.19], [10.15, 8.97, 3.6], [5.61, 5.02, 3.36], [4.62, 2.11, 0.37], [10.03, 0.95, 1.17], [9.95, 3.71, 9.16], [3.25, 4.24, 2.25], [4.34, 6.59, 10.35], [7.41, 8.58, 3.29], [6.07, 5.86, 6.16], [8.71, 5.21, 7.04], [8.33, 6.55, 4.83], [8.34, 1.55, 9.54], [10.31, 0.06, 7.43], [9.77, 7.62, 8.36], [5.88, 2.79, 5.59], [5.13, 7.56, 2.28], [5.28, 8.21, 5.32], [2.4, 6.88, 1.64], [10.08, 7.36, 0.87], [0.8, 9.04, 6.17], [0.5, 5.47, 6.49], [3.5, 5.86, 7.25]]}}, "density": {"method": "The volume that VASP's r²SCAN+rVV10 gave after the learned potential's quench.", "known_error": "It was 4% from the measured density (root mean square) in 45 oxide glasses and dense films.", "g_per_cm3": 6.39}, "thermal_conductivity": {"method": "Calculated by the harmonic theory of Allen and Feldman, in r²SCAN+rVV10 without spin, by our plane-wave PAW DFT code. That relaxed the cell's atoms again at its volume, to 0.003 eV/Å, and found its force constants by perturbation theory, at 500 eV and Γ. They were interpolated to 4×4×4 wavevectors, with the long-ranged forces of the Born charges. A mode's diffusivity sums its couplings to the others by the heat flux, and we gave that sum's delta function a Gaussian's standard deviation of 1 meV, which is four spacings of the lower half of the modes. The modes have Bose–Einstein statistics, and the structure is frozen at every temperature. Anharmonicity, the long free paths of sound waves, any electrons' heat and a film's interfaces are left out.", "known_error": "It usually reads low, and it failed its check on films. For about 55 bulk oxide glasses at room temperature, it gave a median 0.8 of the measured value, and 0.65 to 1.1 for eight in ten. About a quarter of those were measured as diffusivities, which we multiplied by our own heat capacities. For 19 oxide and nitride films the median was 0.8 too, but that range was 0.5 to 1.6, and it predicted the changes between one laboratory's films no better than assuming none. In–Zn and In–Ga–Zn oxides read 0.45 to 0.75, and no oxide of Hf or Zr could be checked. Other temperatures are nearly unchecked, and the cold values can be much lower still, as Si₃N₄'s was at 100 K.", "at_300_k_w_per_m_k": 0.763, "along_x_y_and_z_at_300_k_w_per_m_k": [0.775, 0.794, 0.72], "by_temperature_w_per_m_k": {"100 K": 0.428, "150 K": 0.561, "200 K": 0.654, "250 K": 0.719, "300 K": 0.763, "400 K": 0.817, "500 K": 0.846, "600 K": 0.864}}, "dielectric_response": {"method": "Perturbation theory in r²SCAN+rVV10 by our DFT code, on a shifted 2×2×2 mesh, with the ions' part from the harmonic modes at Γ. One soft mode can dominate that part in a cell.", "known_error": "These weren't themselves checked against measurements. In 356 oxide cells both constants were a median 2% above those of a method in VASP, whose static constant erred by about 25% against measured oxides. That one was 1.6 to 1.8 times too high for five of nine films with much La or Zr, and only 0.4 to 0.6 of the four highest measured constants, those of Nb₂O₅, SrTa₂O₆, LaLuO₃ and a bismuth borate.", "electronic_dielectric_constant": 4.21, "static_dielectric_constant": 14.3, "mean_born_charges_e": {"Ga": 2.97, "In": 3.23, "O": -2.1}}, "notes_on_the_results": {"remarks": ["1 of the 6 melts showed Bragg peaks at first, and ended amorphous only when cooled again, faster."]}, "run_times": ["r²SCAN+rVV10 relaxation, perturbation theory with a field and Allen–Feldman sums in our DFT code (100 atoms): 684 s on 16 vCPUs (AMD EPYC)."]}